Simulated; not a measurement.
{"formula": "ScCu2Zn9", "space_group": "P6/mmm", "property": "plasma frequency and Fermi velocity", "method": {"name": "r²SCAN", "program": "The DFT code and BoltzTraP2 26.3.1", "known_error": "In our tests on 28 metals, its plasma frequencies missed the measured ones by 13% in the median and were mostly too high, most of all in the magnets Fe and FeSn, at 1.7 and 2.6 times the measured."}, "notes": ["BoltzTraP2 interpolated the bands from 690 irreducible k-points. The sums over the Fermi surface are at 300 K, without spin–orbit coupling. The plasma frequency is Drude's, unscreened. All electrons are taken to have one mean free path λ, which isn't calculated. Correlations that make electrons heavier are left out.", "These are the figures of the magnetic order that is given, and can change much with that order."], "caution": "The crystal's structure or ground state is in some doubt; see the notes after the results.", "values": {"plasma_frequency_eV": 5.57, "rms_fermi_velocity_1e5_m_per_s": 8.71, "resistivity_times_mean_free_path_1e-16_ohm_m2": 14.9, "lowest_plasma_frequency_eV": 5.1, "highest_plasma_frequency_eV": 6.41, "resistivity_times_mean_free_path_along_best_axis_1e-16_ohm_m2": 12.3, "resistivity_times_mean_free_path_along_worst_axis_1e-16_ohm_m2": 16.7, "spin_polarisation_of_current_percent": -6}, "structure": {"cell": {"a": 8.355, "c": 2.849}, "sites": [["Sc", "1a", 0, 0, 0], ["Cu", "2c", "1/3", "2/3", 0], ["Zn", "3f", 0.5, 0, 0], ["Zn", "6m", 0.1818, 0.3636, 0.5]], "relaxed_in": "r²SCAN", "starting_structure": "a calculated one from the Alexandria database"}, "ground_state": {"method": "r²SCAN", "program": "dft", "energy_above_hull_meV_per_atom": 60, "magnetic_order": "ferromagnetic"}, "notes_on_the_results": {"notes": ["The plasma frequency is 5.10 eV in the ab plane and 6.41 along c, with a root mean square of 5.57.", "The resistivity times λ is 16.7 × 10⁻¹⁶ Ω m² in the ab plane and 12.3 along c, with a harmonic mean of 14.9.", "The mean plasma frequency is 3.83 eV for the majority spin and 4.05 eV for the minority spin, which add in squares. In these sums the two spins have 0.11 and 0.12 states per eV and atom, with root-mean-square velocities of 8.66 and 8.76 × 10⁵ m/s. With one relaxation time, the current's spin polarisation is 6%, in favour of the minority spin.", "The remaining notes are on the crystal's structure and ground state.", "Another structure of this formula, one from Alexandria in space group I4_1/amd, lies 57 meV per atom below the crystal.", "DFT often gives a metal weak moments that the real one lacks, so this one's may not be real."]}, "run_times": {"this_property": ["r²SCAN single point with band energies, 7 runs (12 atoms, 612 k-points, spin-polarised): from 12 s (bands at 63 k-points) to 57 s (bands at 690 k-points) on 16 vCPUs, summing to 3.8 min.", "BoltzTraP2, band interpolation and Boltzmann transport, 4 runs (12 atoms): from 22 s (10 bands, 63 irreducible k-points) to 42 s (14 bands, 690 irreducible k-points) on 4 vCPUs (AMD EPYC), summing to 2.2 min.", "Together these used 69 vCPU-minutes."]}}